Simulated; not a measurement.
{"formula": "HoPt", "space_group": "Pnma", "property": "electron–phonon coupling and superconductivity", "method": {"name": "Harmonic phonons and their coupling to the electrons by linear response in r²SCAN, without spin–orbit coupling, and then the isotropic Eliashberg equations, with an assumed μ* of 0.13, the conventional value (arXiv:cond-mat/9604124), which we take at the phonons' root mean square energy", "program": "our DFT code", "known_error": "In our tests on 39 superconductors it gave 0.3 to 5.5 times the measured transition temperature, and typically 1.3 times, on 20 its λ was typically 1.5 times the value inferred from experiment, and a few metals that hardly superconduct, or don't, got transitions of up to 12 K, but no crystal in those tests has 4f moments."}, "notes": ["The mesh of phonons stands for a supercell 11 Å wide. The electrons' smearing of 0.4 eV, with which the phonons were calculated, can hide a weak charge-density wave. For the sums over the Fermi surface, the phonons and their coupling were interpolated onto a much denser mesh.", "The 4f moments of Ho, which would break the pairs and could remove any transition, are left out. Spin–orbit coupling is left out, which may matter with Pt.", "A transition temperature of zero means that none was found down to 0.1 K.", "The remaining notes are on the crystal's structure and ground state.", "Ho is calculated as trivalent, with its 4f electrons held in the core, so their moment and levels are left out. Its PAW file is pslibrary's, regenerated with an added f projector that was set by agreement with VASP.", "The ground state's values with spin–orbit coupling are our DFT code's without it, plus the changes that VASP finds in r²SCAN, since our DFT code can't add it with our PAW files that hold 4f electrons in the core."], "caution": "Some of these results are doubtful; see the notes after them.", "structure": {"cell": {"a": 6.969, "b": 4.472, "c": 5.507}, "sites": [["Ho", "4c", 0.1829, 0.25, 0.1417], ["Pt", "4c", 0.0436, 0.25, 0.6562]], "relaxed_in": "r²SCAN", "starting_structure": "a calculated one from the Materials Project"}, "values": {"electron_phonon_coupling_lambda": 0.28, "lambda_by_the_element_that_moves": {"Ho": 0.13, "Pt": 0.15}, "three_lowest_branches_share_of_lambda_percent": 27, "most_strongly_coupled_share_of_the_zone_that_gives_half_of_lambda_percent": 46, "superconducting_temperature_without_4f_moments_K": 0.0, "superconducting_temperature_at_other_mu_star_without_4f_moments_K": {"0.10": 0, "0.16": 0}, "superconducting_temperature_anisotropic_without_4f_moments_K": 0.0, "sommerfeld_coefficient_with_phonon_enhancement_mJ_per_K2_per_mol_of_formula_units": 3.1, "states_of_both_spins_at_fermi_level_per_eV_per_atom": 0.52, "plasma_energy_eV": 4.1, "root_mean_square_fermi_speed_1e6_m_per_s": 0.51, "coupling_weighted_logarithmic_mean_phonon_energy_meV": 9.4, "coupling_weighted_root_mean_square_phonon_energy_meV": 11, "lambda_times_mean_square_phonon_energy_meV2": 34, "phonon_energy_below_which_half_of_lambda_lies_meV": 10, "highest_phonon_energy_meV": 18}, "ground_state": {"method": "r²SCAN", "program": "our DFT code", "energy_above_hull_meV_per_atom": 0, "magnetic_order_without_4f_moments": "none"}, "notes_on_the_results": {"notes": ["With an eighth of the points on the mesh for the Fermi surface, λ comes out within 1%. The full mesh's density of states is within 3% of the converged one. The phonons' own mesh wasn't refined. At q = (0.5, 0, 0), q = (0.5, 0, 0.5), q = (0.5, 0.5, 0) and q = (0.5, 0.5, 0.5) in the reciprocal axes of the cell that is given, where a distortion would double the primitive cell, the phonons are merely interpolated, so an instability there could be missed.", "The remaining notes are on the crystal's structure and ground state.", "Only estimates put some other structures of this formula higher, so one may still be lower. They rest partly on a stored DFT result in VASP's r²SCAN, shifted by a fit to the scale of our DFT code's r²SCAN, and partly on a structure that a learned potential relaxed, and DFT didn't."]}, "run_times": {"this_property": ["Our DFT code, r²SCAN single point, 2 runs (8 atoms): 8 s (48 k-points) and 22 s (480 k-points) on 4 vCPUs (Intel Xeon 6975P-C).", "Our DFT code, r²SCAN relaxation (8 atoms, 240 k-points, 2 steps): 9 s on 4 vCPUs (AMD EPYC 9R45).", "Our DFT code, r²SCAN DFPT electron–phonon coupling with its ground state, Boltzmann resistivity and Eliashberg equations (8 atoms, 216 k-points, 8-point q-mesh, 4,096-point fine k- and q-mesh): 24 min on 60 vCPUs (AMD EPYC).", "Together these used 24 vCPU-hours."]}}